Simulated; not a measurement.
{"series": "The ions of M(MeCp)H, in the gas", "what_changes": "the central atom, M", "about": "These values are gathered from the members' own records, and the series may have further members that aren't given here. A pair of members is compared in the methods that have both. The methods disagree on it if two put it in opposite orders, each by more than any stated margin, and it's otherwise too close to tell if one is within that margin. Signs are counted likewise. A percentage is null where the mean size is within the margin. Agreement between methods doesn't show that they're right.", "quantities": [{"quantity": "the vertical ionisation energy, in eV", "methods_and_checks": ["Single points in PySCF, in a triple-zeta basis with diffuse functions (quadruple zeta for CCSD(T)), on ωB97X-D3(BJ) structures, with a shared spin–orbit shift and, unless the value is vertical, zero-point energy. A member may never have been made. The check that follows covers only the members that are marked as within it. On 24 measured vertical ionisation energies of transition metals' compounds (d⁰ and d¹⁰ halides and oxides, metallocenes and two carbonyls), ωB97M-V is off by a mean of 0.22 eV (2.3%), which passes the limit of 5% that was set beforehand, as do its trends."], "members": [{"member": "Ru(MeCp)H", "ωB97M-V": 7.25, "PBE0-D3(BJ)": 7.16, "r²SCAN-D4": 7.14, "B2GP-PLYP-D3(BJ)": 7.32, "CCSD(T)": 7.38}, {"member": "Co(MeCp)H", "note": "In ωB97M-V, Co(MeCp)H⁺ at the neutral's structure is a mixture of spins (⟨S²⟩ is 2.55, against 2.00 for a pure triplet), and no energy is corrected for that.", "ωB97M-V": 8.16, "PBE0-D3(BJ)": 8.07, "r²SCAN-D4": 7.89, "B2GP-PLYP-D3(BJ)": 8.29, "CCSD(T)": 8.23}, {"member": "Ni(MeCp)H", "note": "In ωB97M-V, Ni(MeCp)H⁺ at the neutral's structure is a mixture of spins (⟨S²⟩ is 1.13, against 0.75 for a pure doublet), and no energy is corrected for that.", "ωB97M-V": 8.12, "PBE0-D3(BJ)": 8.03, "r²SCAN-D4": 7.78, "B2GP-PLYP-D3(BJ)": 8.29, "CCSD(T)": 8.11}], "agreement": {"margin": 0.05, "all methods": {"on_each_member's_sign": {"agree": 3, "disagree": 0}, "on_each_pair's_order": {"agree": 2, "disagree": 0, "too_close_to_tell": 1}}, "PBE0-D3(BJ) against ωB97M-V": {"on_each_member's_sign": {"agree": 3, "disagree": 0}, "on_each_pair's_order": {"agree": 2, "disagree": 0, "too_close_to_tell": 1}, "mean_difference": -0.09, "mean_absolute_difference_as_percent_of_the_mean_size": 1.1, "mean_absolute_difference_in_changes_between_members_as_percent_of_their_mean_size": 0.0}, "r²SCAN-D4 against ωB97M-V": {"on_each_member's_sign": {"agree": 3, "disagree": 0}, "on_each_pair's_order": {"agree": 2, "disagree": 0, "too_close_to_tell": 1}, "mean_difference": -0.24, "mean_absolute_difference_as_percent_of_the_mean_size": 3.1, "mean_absolute_difference_in_changes_between_members_as_percent_of_their_mean_size": 25.3}, "B2GP-PLYP-D3(BJ) against ωB97M-V": {"on_each_member's_sign": {"agree": 3, "disagree": 0}, "on_each_pair's_order": {"agree": 2, "disagree": 0, "too_close_to_tell": 1}, "mean_difference": 0.123, "mean_absolute_difference_as_percent_of_the_mean_size": 1.6, "mean_absolute_difference_in_changes_between_members_as_percent_of_their_mean_size": 11.0}, "CCSD(T) against ωB97M-V": {"on_each_member's_sign": {"agree": 3, "disagree": 0}, "on_each_pair's_order": {"agree": 2, "disagree": 0, "too_close_to_tell": 1}, "mean_difference": 0.0633, "mean_absolute_difference_as_percent_of_the_mean_size": 0.9, "mean_absolute_difference_in_changes_between_members_as_percent_of_their_mean_size": 15.4}}}, {"quantity": "the adiabatic ionisation energy, in eV", "methods_and_checks": ["Single points in PySCF, in a triple-zeta basis with diffuse functions (quadruple zeta for CCSD(T)), on ωB97X-D3(BJ) structures, with a shared spin–orbit shift and, unless the value is vertical, zero-point energy. A member may never have been made. Each ion has the lowest form that any start reached. Other isomers weren't searched for, and may lie lower. The check that follows covers only the members that are marked as within it. On 23 measured adiabatic ionisation energies of transition metals' compounds (small oxides, carbonyls, Cp compounds and three monofluorides), ωB97M-V is off by a mean of 0.22 eV (2.9%), which passes the limit of 5% that was set beforehand, as do its trends."], "members": [{"member": "Ru(MeCp)H", "ωB97M-V": 6.94, "PBE0-D3(BJ)": 6.87, "r²SCAN-D4": 6.83, "B2GP-PLYP-D3(BJ)": 7.0, "CCSD(T)": 7.07}, {"member": "Co(MeCp)H", "note": "Co(MeCp)H⁺ has 1 stretched or broken Co–H bond (2.40 Å) and 1 new C–H contact at a bonding distance (1.12 Å). So this value isn't comparable with an intact ion's.", "ωB97M-V": 7.26, "PBE0-D3(BJ)": 7.3, "r²SCAN-D4": 7.37, "B2GP-PLYP-D3(BJ)": 6.98, "CCSD(T)": 7.35}, {"member": "Ni(MeCp)H", "note": "In the reference determinant of CCSD(T), Ni(MeCp)H⁺ is a mixture of spins (⟨S²⟩ is 1.13, against 0.75 for a pure doublet), which makes CCSD(T) and B2GP-PLYP-D3(BJ) less sure.", "ωB97M-V": 7.67, "PBE0-D3(BJ)": 7.61, "r²SCAN-D4": 7.37, "B2GP-PLYP-D3(BJ)": 7.86, "CCSD(T)": 7.53}], "agreement": {"margin": 0.05, "all methods": {"on_each_member's_sign": {"agree": 3, "disagree": 0}, "on_each_pair's_order": {"agree": 1, "disagree": 0, "too_close_to_tell": 2}}, "PBE0-D3(BJ) against ωB97M-V": {"on_each_member's_sign": {"agree": 3, "disagree": 0}, "on_each_pair's_order": {"agree": 3, "disagree": 0}, "mean_difference": -0.03, "mean_absolute_difference_as_percent_of_the_mean_size": 0.8, "mean_absolute_difference_in_changes_between_members_as_percent_of_their_mean_size": 15.1}, "r²SCAN-D4 against ωB97M-V": {"on_each_member's_sign": {"agree": 3, "disagree": 0}, "on_each_pair's_order": {"agree": 2, "disagree": 0, "too_close_to_tell": 1}, "mean_difference": -0.1, "mean_absolute_difference_as_percent_of_the_mean_size": 2.4, "mean_absolute_difference_in_changes_between_members_as_percent_of_their_mean_size": 56.2}, "B2GP-PLYP-D3(BJ) against ωB97M-V": {"on_each_member's_sign": {"agree": 3, "disagree": 0}, "on_each_pair's_order": {"agree": 2, "disagree": 0, "too_close_to_tell": 1}, "mean_difference": -0.01, "mean_absolute_difference_as_percent_of_the_mean_size": 2.4, "mean_absolute_difference_in_changes_between_members_as_percent_of_their_mean_size": 64.4}, "CCSD(T) against ωB97M-V": {"on_each_member's_sign": {"agree": 3, "disagree": 0}, "on_each_pair's_order": {"agree": 3, "disagree": 0}, "mean_difference": 0.0267, "mean_absolute_difference_as_percent_of_the_mean_size": 1.6, "mean_absolute_difference_in_changes_between_members_as_percent_of_their_mean_size": 37.0}}}, {"quantity": "the adiabatic electron affinity, in eV", "methods_and_checks": ["Single points in PySCF, in a triple-zeta basis with diffuse functions (quadruple zeta for CCSD(T)), on ωB97X-D3(BJ) structures, with a shared spin–orbit shift and, unless the value is vertical, zero-point energy. A member may never have been made. Each ion has the lowest form that any start reached. Other isomers weren't searched for, and may lie lower. The check that follows covers only the members that are marked as within it. On 36 measured adiabatic electron affinities of transition metals' compounds (mostly oxides and carbonyls, with only two halides), ωB97M-V is off by a mean of 0.20 eV (9.8%), which passes the limit of 12% that was set beforehand, as do its trends."], "members": [{"member": "Ru(MeCp)H", "note": "The quartet of Ru(MeCp)H⁻ lies too close to its doublet to be sure of its spin. "}, {"member": "Co(MeCp)H", "ωB97M-V": 1.03, "PBE0-D3(BJ)": 0.91, "r²SCAN-D4": 1.13, "B2GP-PLYP-D3(BJ)": 1.39, "CCSD(T)": 1.11}, {"member": "Ni(MeCp)H", "note": "The double hybrid lies 0.61 eV outside the other functionals' range for this value. Either side may be wrong, as where one determinant describes a species badly.", "ωB97M-V": 1.22, "PBE0-D3(BJ)": 1.09, "r²SCAN-D4": 1.02, "B2GP-PLYP-D3(BJ)": 1.83, "CCSD(T)": 1.24}]}, {"quantity": "the peak of the total cross section for ionisation by electrons, in Å²", "methods_and_checks": ["The binary-encounter-Bethe (BEB) model, on PySCF's Hartree–Fock orbitals with its threshold moved to DFT's ionisation energy, or on G₀W₀'s levels from ωB97X-D3(BJ). Both have core potentials beyond Ne. On 1 measured peak cross section of a transition metal's compound, BEB on Hartree–Fock's levels is off by 0.30 Å² (2.0%), but that is too few to judge."], "members": [{"member": "Ru(MeCp)H", "BEB on Hartree–Fock's levels": 19.7, "BEB on G₀W₀'s levels": 23.1}, {"member": "Co(MeCp)H", "BEB on Hartree–Fock's levels": 16.1, "BEB on G₀W₀'s levels": 18.1}, {"member": "Ni(MeCp)H", "BEB on Hartree–Fock's levels": 15.9, "BEB on G₀W₀'s levels": 18.1}], "agreement": {"BEB on G₀W₀'s levels against BEB on Hartree–Fock's levels": {"on_each_member's_sign": {"agree": 3, "disagree": 0}, "on_each_pair's_order": {"agree": 2, "disagree": 0, "too_close_to_tell": 1}, "mean_difference": 2.53, "mean_absolute_difference_as_percent_of_the_mean_size": 14.7, "mean_absolute_difference_in_changes_between_members_as_percent_of_their_mean_size": 36.8}}}, {"quantity": "the mean static electronic polarisability, in Å³", "methods_and_checks": ["ωB97M-V without its VV10 term, in PySCF, with all electrons in x2c-TZVPPall and diffuse functions. The polarisability is the electronic part alone, from the dipole in small static fields. The check that follows covers only the members that are marked as within it. On 16 measured polarisabilities (of hydrides, halides, three metallocenes and OsO4), ωB97M-V is off by a mean of 0.31 Å³ (3.6%), which passes the limit of 6% that was set beforehand, as do its trends."], "members": [{"member": "Ru(MeCp)H", "ωB97M-V": 14.9}, {"member": "Co(MeCp)H", "ωB97M-V": 14.1}, {"member": "Ni(MeCp)H", "ωB97M-V": 13.9}]}]}